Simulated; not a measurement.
{"formula": "Cu2Cr3TaS8", "space_group": "Pm", "property": "plasma frequency and Fermi velocity", "method": {"name": "r²SCAN", "program": "The DFT code and BoltzTraP2 26.3.1", "known_error": "In our tests on 28 metals, its plasma frequencies missed the measured ones by 13% in the median and were mostly too high, most of all in the magnets Fe and FeSn, at 1.7 and 2.6 times the measured."}, "notes": ["BoltzTraP2 interpolated the bands from 876 irreducible k-points. The sums over the Fermi surface are at 300 K, without spin–orbit coupling. The plasma frequency is Drude's, unscreened. All electrons are taken to have one mean free path λ, which isn't calculated. Correlations that make electrons heavier are left out.", "These are the figures of the magnetic order that is given, and can change much with that order.", "The remaining notes are on the crystal's structure and ground state.", "Without a U, r²SCAN can turn an insulating sulfide or selenide with moments into a metal, as r²SCAN did GaV₄S₈ in our tests, though most such metals had no gap in HSE06 either.", "r²SCAN can give a metal moments that are too large, or that the real one lacks, and can choose the wrong order."], "caution": "Some of these results are doubtful; see the notes after them.", "structure": {"cell": {"a": 5.947, "b": 3.453, "c": 12.438, "beta": 100.42}, "sites": [["Cu", "1a", 0, 0, 0], ["Cu", "1b", 0.37, 0.5, 0.5828], ["Cr", "1a", 0.428, 0, 0.2952], ["Cr", "1a", 0.9519, 0, 0.7825], ["Cr", "1b", 0.4175, 0.5, 0.8015], ["Ta", "1b", 0.8943, 0.5, 0.2916], ["S", "1a", 0.0513, 0, 0.1802], ["S", "1a", 0.309, 0, 0.9102], ["S", "1a", 0.5602, 0, 0.6859], ["S", "1a", 0.7943, 0, 0.4144], ["S", "1b", 0.0601, 0.5, 0.674], ["S", "1b", 0.2993, 0.5, 0.4024], ["S", "1b", 0.5368, 0.5, 0.1762], ["S", "1b", 0.8084, 0.5, 0.8989]], "relaxed_in": "r²SCAN", "starting_structure": "a calculated one from the Alexandria database"}, "values": {"plasma_frequency_eV": 1.05, "rms_fermi_velocity_1e5_m_per_s": 2.09, "resistivity_times_mean_free_path_1e-16_ohm_m2": 109, "lowest_plasma_frequency_eV": 0.23, "highest_plasma_frequency_eV": 1.76, "resistivity_times_mean_free_path_along_best_axis_1e-16_ohm_m2": 41.2, "resistivity_times_mean_free_path_along_worst_axis_1e-16_ohm_m2": null}, "ground_state": {"method": "r²SCAN", "program": "dft", "energy_above_hull_meV_per_atom": 82, "magnetic_order": "antiferromagnetic", "kind_of_order_is_decided_in_this_method": false}, "notes_on_the_results": {"notes": ["The plasma frequency is 1.76 eV along b, 0.40 at 18° from [10−1] and 0.23 at 22° from [101], with a root mean square of 1.05. On their own k-mesh, these sums have 0.17 states per eV and atom at the Fermi level.", "The resistivity times λ is 41.2 × 10⁻¹⁶ Ω m² along b, 400 at 14° from [10−1] and 1200 at 25° from [101], with a harmonic mean of 109. A product of over 999 isn't given as a value, since it is only rough, and the k-mesh's noise can make it far too low.", "Its free electrons move almost only along one direction. Such a metal often opens a gap by a Peierls distortion, which needs a larger cell or less symmetry than the relaxation allows.", "The remaining notes are on the crystal's structure and ground state.", "The crystal lies 82 meV per atom above another structure of this formula, one from the Materials Project in space group Pmna.", "The magnetic order is undecided, since the lowest states are too close to rank with confidence.", "Against the structure on which the magnetic orders were first compared, the lowest one's relaxation strains the crystal by up to 1.2% and shifts atoms by up to 0.07 Å."]}, "run_times": {"this_property": ["r²SCAN single point with band energies, 12 runs (28 atoms, 176 k-points, spin-polarised): from 2.3 min (bands at 44 k-points) to 9.2 min (bands at 292 k-points) on 16 vCPUs, summing to 69 min.", "BoltzTraP2, band interpolation and Boltzmann transport, 4 runs (28 atoms, 14 bands): from 3 s (44 irreducible k-points) to 7 s (876 irreducible k-points) on 4 vCPUs (AMD EPYC), summing to 19 s.", "Together these used 18 vCPU-hours."]}}